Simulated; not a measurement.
{"formula": "Gd5O4(SeO3)2Cl3", "space_group": "C2/m", "property": "magnetic ordering temperature, exchange couplings and magnons", "method": {"name": "r²SCAN fit to collinear orders' energies, with a classical Monte Carlo", "program": "The DFT code and UppASD 6.0.2", "known_error": "Our tests had too few crystals with such spins to give its error."}, "notes": ["These values belong to the calculated collinear order, which may well not be the real one, and another order would have others.", "The couplings are from the energies of collinear orders, with the relaxed crystal held. 25 runs were made, in cells of up to 40 atoms. The k-meshes have 15 to 30 points.", "The magnons are from linear spin-wave theory without anisotropy.", "The Curie–Weiss temperature is much rougher than an ordering temperature, and can have the wrong sign where couplings compete.", "A coupling's neighbours are the number of such pairs that an atom of its first site has, on average.", "With the same couplings, quantum spins S would have mean-field and Curie–Weiss temperatures (S + 1)/S times as large as these classical ones.", "The model leaves out the spins' dipolar energy, which matters where they order at a few kelvin.", "An element's sites are numbered as they come in the structure.", "The remaining notes are on the crystal's structure and ground state.", "The gap in r²SCAN is typically 20 to 30% too narrow, by our tests.", "r²SCAN can choose the wrong magnetic order, or give one to a crystal that really has none."], "caution": "Some of these results are doubtful; see the notes after them.", "values": {"neel_temperature_K": 3.2, "mean_field_temperature_K": 10, "curie_weiss_temperature_K": -16, "model_keeps_the_order": true, "magnon_bandwidth_meV": 0.8, "fastest_magnon_speed_km_per_s": 0.1, "mean_spins_with_what_they_induce_μB": {"Gd1": 7.0, "Gd2": 7.0, "Gd3": 7.0}, "chief_couplings": [{"pair": "Gd2–Gd2", "distance_Å": 3.57, "neighbours": 2, "spins": "opposed", "J_meV": -1.26}, {"pair": "Gd2–Gd2", "distance_Å": 5.49, "neighbours": 2, "spins": "parallel", "J_meV": -0.01}, {"pair": "Gd2–Gd3", "distance_Å": 3.64, "neighbours": 1, "spins": "opposed", "J_meV": -0.8}, {"pair": "Gd2–Gd3", "distance_Å": 3.81, "neighbours": 2, "spins": "parallel", "J_meV": -0.38}, {"pair": "Gd2–Gd3", "distance_Å": 4.08, "neighbours": 1, "spins": "opposed", "J_meV": -0.02}, {"pair": "Gd1–Gd2", "distance_Å": 3.71, "neighbours": 2, "spins": "opposed", "J_meV": -0.93}, {"pair": "Gd1–Gd2", "distance_Å": 3.93, "neighbours": 4, "spins": "parallel", "J_meV": -0.24}, {"pair": "Gd1–Gd3", "distance_Å": 3.82, "neighbours": 4, "spins": "opposed", "J_meV": -0.33}, {"pair": "Gd1–Gd3", "distance_Å": 5.45, "neighbours": 2, "spins": "parallel", "J_meV": 0.02}, {"pair": "Gd1–Gd1", "distance_Å": 5.49, "neighbours": 2, "spins": "parallel", "J_meV": -0.02}, {"pair": "Gd3–Gd3", "distance_Å": 5.74, "neighbours": 1, "spins": "opposed", "J_meV": -0.2}]}, "structure": {"cell": {"a": 12.347, "b": 5.493, "c": 9.874, "beta": 89.63}, "sites": [["Gd", "2a", 0, 0, 0], ["Gd", "4i", 0.288, 0, 0.1053], ["Gd", "4i", 0.3995, 0, 0.763], ["Se", "4i", 0.0911, 0, 0.6848], ["Cl", "2d", 0, 0.5, 0.5], ["Cl", "4i", 0.1646, 0, 0.3514], ["O", "4i", 0.2228, 0, 0.7188], ["O", "8j", 0.0548, 0.2364, 0.7938], ["O", "8j", 0.1445, 0.2545, 0.0593]], "relaxed_in": "r²SCAN", "starting_structure": "a calculated one from the Open Quantum Materials Database"}, "ground_state": {"method": "r²SCAN", "program": "dft", "energy_above_hull_meV_per_atom": 0, "magnetic_order": "antiferromagnetic", "kind_of_order_is_decided_in_this_method": false}, "notes_on_the_results": {"notes": ["They are fitted to E = −Σ J e·e over pairs of unit vectors, so a positive J favours parallel spins. There are 16 couplings, out to 6.5 Å, which take in those of longer bonds. Of the couplings, 5 are too small to tell from none, and taken as none. The fit misses the energies by 0.00 meV per spin, where those energies span 3.0 meV per spin.", "All of one atom's couplings add up to: Gd1 +2.20, Gd2 +2.99, Gd3 +0.93 meV. In such a sum each counts as positive where it favours this order. In the model, parallel spins lie 3.0 meV per spin above this order, with the structure held.", "In the model this order is stable against every small turn, so no spiral, canting or other order lies lower.", "Couplings that oppose this order cancel 34% of those that favour it. The Monte Carlo's figure is sensitive to errors in that share.", "The remaining notes are on the crystal's structure and ground state.", "The magnetic order is undecided, since the lowest states are too close to rank with confidence."]}, "run_times": {"this_property": ["r²SCAN single point, 18 runs (40 atoms, spin-polarised): from 8 s (24 k-points) to 41 s (16 k-points) on 16 vCPUs, summing to 5.8 min.", "r²SCAN single point, 7 runs (20 atoms, 30 k-points, spin-polarised): 30 to 47 s each on 4 vCPUs (Intel Xeon), summing to 4.5 min.", "UppASD, classical Heisenberg Monte Carlo temperature scan with the model's ground state and spin waves (10 spins and 52 couplings per cell, supercells of some thousands of spins): 14 s on 16 vCPUs (Intel Xeon).", "Together these used 1.9 vCPU-hours."]}}